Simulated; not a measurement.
{"formula": "Cs2Ag2ZrS4", "space_group": "C222", "property": "spin–orbit splittings at the band edges", "method": {"name": "r²SCAN with spin–orbit coupling", "program": "dft", "known_error": "In our tests on 11 semiconductors with no atom heavier than tellurium, r²SCAN's split-off energies were typically 5% under the measured ones (in Carrier and Wei, arXiv:cond-mat/0403409), while its gaps are usually too narrow, and its spin splittings have had only one test against measurement (Sakano et al., arXiv:1205.3005)."}, "notes": ["The bands, and so the gap, were made self-consistent with spin–orbit coupling, with no atom moved.", "Coordinates of k are in the reciprocal axes of the conventional cell.", "The remaining notes are on the crystal's structure and ground state.", "r²SCAN+rVV10 puts Cu's and Ag's filled d levels too high, so such a compound's gap is typically 0.6 to 1.1 eV too narrow, and can close."], "structure": {"cell": {"a": 6.103, "b": 13.83, "c": 6.093}, "sites": [["Cs", "4k", 0.25, 0.25, 0.2725], ["Ag", "2a", 0, 0, 0], ["Ag", "2c", 0.5, 0, 0.5], ["Zr", "2b", 0, 0.5, 0], ["S", "8l", 0.2291, 0.3977, 0.7723]], "relaxed_in": "r²SCAN+rVV10", "starting_structure": "a calculated one, made by putting other elements into a structure from the Materials Project or the Crystallography Open Database and relaxing it with the learned potential PET-OMat"}, "values": {"r²SCAN_gap_without_the_coupling_eV": 2.51, "r²SCAN_gap_with_the_coupling_eV": 2.5, "valence_top_at": "near k = (0.49, 0.17, 0.49)", "conduction_bottom_at": "zone-boundary point k = (0, 1, 0)", "valence_spin_splitting_meV": 10, "valence_spin_splitting_coefficient_α_eV_Å": 0.08, "conduction_spin_splitting_meV": 0, "conduction_spin_splitting_coefficient_α_eV_Å": 0.08}, "ground_state": {"method": "r²SCAN+rVV10", "program": "dft", "energy_above_hull_meV_per_atom": 3, "magnetic_order": "none"}, "notes_on_the_results": {"notes": ["Without the coupling, neither edge is a threefold level that lies clear of the other bands, so no split-off energy is given.", "Spins at the valence edge: the band's two branches lie 9.9 meV apart. The edge lies 0.152 Å⁻¹ from the zone-boundary point k = (0.5, 0.5, 0.5), where time reversal makes them meet, and 4.4 meV higher than the band there. Near that point they part by 2αk, with a linear coefficient α of 0.08 eV Å roughly along [3 1 0], 0.07 along [0 0 1], and next to nothing at right angles to both. The edge was found in a direction in which α is under 0.05 eV Å. The spins turn the opposite way to k as k goes round the point, in Dresselhaus's pattern. Their component along any one axis makes up at most 60% of their squared length, with each direction of k weighted by its splitting squared. Rashba's pattern makes up 4% of the spins' squared length, with the same weights.", "Spins at the conduction edge: the band's two branches lie within 1 meV of each other. Near the zone-boundary point k = (0, 1, 0) they part by 2αk, with a linear coefficient α of 0.08 eV Å along [1 0 0], under 0.05 along [0 0 1], and next to nothing at right angles to both. The spins turn the opposite way to k as k goes round the point, in Dresselhaus's pattern. Their component along any one axis makes up at most 73% of their squared length, with each direction of k weighted by its splitting squared. Rashba's pattern makes up 0% of the spins' squared length, with the same weights."]}, "run_times": {"this_property": ["r²SCAN single point, 2 runs (9 atoms): 9 s (36 k-points) and 16 s (144 k-points) on 4 vCPUs (Intel Xeon).", "r²SCAN single point with band energies, 2 runs (9 atoms, 36 k-points): 19 s (bands at 31 k-points) and 23 s (bands at 63 k-points) on 4 vCPUs (Intel Xeon).", "r²SCAN+SOC single point with band energies (9 atoms, 36 k-points, with a search for the band edges over many further k-points): 48 s on 16 vCPUs (Intel Xeon).", "Together these used 17 vCPU-minutes."]}}